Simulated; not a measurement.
{"formula": "HfSe3", "space_group": "P2_1/m", "property": "point defect", "of": {"defect": "P on Se's site", "site": ["Se", "2e", 0.6117, 0.25, 0.8307]}, "method": {"name": "HSE06 supercell at one k-point, with the atoms held where r²SCAN+rVV10 left them after a search in PBEsol, and corrected for its size", "program": "VASP 6.6.1, with our DFT code for the band gap and the permittivities, and pydefect 0.10.1 for the correction", "known_error": "Only two deep acceptors' levels were checked, which were 0.06 and 0.13 eV deeper than measured."}, "notes": ["Charges from +1 to −1 were calculated, in a supercell of 48 atoms whose images lie 10.3 Å apart. There, at one mean-value k-point, away from Γ, VASP relaxed nine defect structures with PBEsol, and then, with r²SCAN+rVV10, the best at each charge that the defect held. A relaxation stops, often at its first step in the second functional, once it is predicted to gain under 4 meV more in the first or 8 meV in the second, and that gain is counted. One that runs out of steps may have up to 50 meV left. The size correction (after Kumagai and Oba) uses a static permittivity of 6.7 to 16.5 by axis. Of three sites it is on the one that is lowest at a charge of −1, by 0.00 and 0.63 eV in PBEsol. Its other charges were started only there, and on another site its levels may differ.", "Only the nearest neighbours are listed, so longer bonds may be left out.", "The remaining notes are on the crystal's structure and ground state.", "With spin–orbit coupling a gap in r²SCAN+rVV10 is usually too narrow, so it needn't be nearer the real one than the gap without."], "caution": "The crystal's structure or ground state is in some doubt; see the notes after the results.", "values": {"host_band_gap_eV": 0.94, "stable_charges": [0, -1], "transition_levels": [{"charges": "0/-1", "above_valence_band_eV": 0.47, "below_conduction_band_eV": 0.47}]}, "structure": {"cell": {"a": 5.404, "b": 3.726, "c": 9.464, "beta": 97.66}, "sites": [["Hf", "2e", 0.214, 0.25, 0.3435], ["Se", "2e", 0.047, 0.25, 0.8259], ["Se", "2e", 0.6117, 0.25, 0.8307], ["Se", "2e", 0.7372, 0.25, 0.4469]], "relaxed_in": "r²SCAN+rVV10", "starting_structure": "a calculated one from the Materials Project"}, "ground_state": {"method": "r²SCAN+rVV10", "program": "our DFT code", "energy_above_hull_meV_per_atom": 0, "magnetic_order": "none"}, "notes_on_the_results": {"notes": ["VASP then ran HSE06 on two of the defect's structures and on the perfect cell, with the atoms held. Those are the states that were stable in r²SCAN or might become so, and the hybrid hasn't tested any other charge. The valence-band top is the perfect cell's highest level, moved by r²SCAN's step from its k-point to the true top, and the gap of 0.9 eV is HSE06's by our DFT code. These values leave out spin–orbit coupling, which narrows the ground state's gap by 0.11 eV.", "As the Fermi level rises through the gap, the defect's charge goes from 0 to −1. (0/−1) lies 0.47 eV above the valence-band top and 0.47 eV below the conduction-band bottom. No positive state was found to be stable in the gap.", "Counting from the valence-band top, the study from r²SCAN+rVV10's energies, in the same gap, has (0/−1) at 0.43 eV.", "At a charge of −1, it has 1 Se at 2.32 Å and 2 Hf at 2.56 Å, where Se had 1 Se at 2.36 Å and 2 Hf at 2.74 Å, and lies 0.3 Å off the site. At a charge of 0, with one unpaired electron and 43% of the atoms' spin on one P, it has 1 Se at 2.28 Å and 2 Hf at 2.63 Å, where Se had 1 Se at 2.36 Å and 2 Hf at 2.74 Å, and lies 0.3 Å off the site.", "The remaining notes are on the crystal's structure and ground state.", "At its size, the gap in r²SCAN+rVV10 is typically 20 to 40% too narrow, by our tests, and can be under half the real one."]}, "run_times": {"this_property": ["Our DFT code, r²SCAN single point, 2 runs (8 atoms): 7 s (48 k-points) and 14 s (210 k-points) on 4 vCPUs (AMD EPYC).", "Our DFT code, r²SCAN single point with band energies (8 atoms, 126 k-points, bands at 191 k-points): 7 s on 16 vCPUs (AMD EPYC).", "Our DFT code, r²SCAN single point with band energies, 3 runs (8 atoms): from 10 s (126 k-points, bands at 19 k-points) to 12 s (126 k-points, bands at 24 k-points) on 4 vCPUs (AMD EPYC), summing to 33 s.", "Our DFT code, HSE06 single point with band energies (8 atoms, 80 k-points, bands at 4 k-points): 2.0 min on 16 vCPUs (Intel Xeon).", "Our DFT code, r²SCAN DFPT Γ-point phonons, permittivity and Born charges with their ground state (8 atoms, 126 k-points, 840-point k-mesh for the density and further k-points of its own for the field's response): 11 min on 16 vCPUs (AMD EPYC).", "pydefect, finite-size charge corrections, 10 runs: 2 s each on 4 vCPUs, summing to 20 s.", "Its runs, timed or not, include those on the perfect crystal, and the semilocal search for the defect's structures."]}}